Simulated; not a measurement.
{"formula": "MnGeF4", "space_group": "Pmn2_1", "property": "orbital make-up of the electronic states", "method": {"name": "r²SCAN+U (U = 1.7 eV on Mn), with Löwdin's projections of the states", "program": "our DFT code", "known_error": "In our tests on eleven compounds of Cr to Ni, VASP's U, which acts on other orbitals than our DFT code's, gave the d states 1 to 9 points more of the valence edge, in one made the lowest empty state another band's, and moved the d states' centre up by up to 0.4 eV and the anion's p down by up to 0.6 in the five where those were compared, while another choice of orbitals often changes a share by 10 to 60% of itself."}, "notes": ["Our DFT code projects the states on free atoms' orbitals, made orthogonal by Löwdin's method, and our own script averages over energy, so counts and shares are approximate.", "A shell's centre is the mean energy of the middle 80% of its filled states, over all its element's atoms, and its marks are the means around their 10% and 90% points. Its count includes its share of the bonds, so a formally empty shell has one too.", "What a shell has below the lowest energy that is counted, as in the 2s bands of N, O and F, is left out, so its count can be short.", "Energies are from the valence-band top, and states are counted down to −12 eV, or −17 for Ge 4s. A shell may have gaps between its marks, so its centre is a mean and needn't be a level. Weight in a distant band can pull a mark far out, and the centre too.", "The U lowers the filled states of the shell that it acts on and raises the empty ones, so these figures depend on its size.", "The shares of the highest filled and the lowest empty state are means over any states that are degenerate with them. Those within 0.3 eV can differ, since a flatter band nearby can outweigh that state.", "The rest of the states lies in shells that aren't named, such as most elements' outer s, or in no orbital, as between the atoms. Most metals' empty p shells aren't projected on, so their neighbours' counts and shares take in part of that weight.", "The remaining notes are on the crystal's structure and ground state.", "In our tests on five chlorides and bromides, the gap in r²SCAN with a U was up to 1.5 eV too narrow. We have tested no fluoride, whose gap may be several eV too narrow.", "r²SCAN+U can choose the wrong magnetic order, or give one to a crystal that really has none."], "caution": "The crystal's structure or ground state is in some doubt; see the notes after the results.", "structure": {"cell": {"a": 6.591, "b": 3.902, "c": 6.924}, "sites": [["Mn", "2a", 0, 0.0186, 0], ["Ge", "2a", 0, 0.5593, 0.4868], ["F", "2a", 0, 0.5205, 0.1002], ["F", "2a", 0, 0.7882, 0.7256], ["F", "4b", 0.2031, 0.8641, 0.3994]], "relaxed_in": "r²SCAN+U (U = 1.7 eV on Mn)", "starting_structure": "a calculated one from the Alexandria database"}, "values": {"filled_shells": {"Mn 3d": {"electrons_per_atom": 5.1, "centre_eV": -2.06, "lower_mark_eV": -5.0, "upper_mark_eV": -0.8}, "Ge 4s": {"electrons_per_atom": 1.7, "centre_eV": -3.74, "lower_mark_eV": -8.3, "upper_mark_eV": -0.2}, "Ge 4p": {"electrons_per_atom": 1.0, "centre_eV": -3.63, "lower_mark_eV": -6.0, "upper_mark_eV": -0.3}, "F 2p": {"electrons_per_atom": 5.7, "centre_eV": -4.27, "lower_mark_eV": -6.3, "upper_mark_eV": -2.5}}, "shares_within_0.3_eV_of_the_valence_band_top_percent": {"Ge 4s": 36, "F 2p": 36, "Ge 4p": 14, "Mn 3d": 13, "the rest": 1}, "shares_within_0.3_eV_of_the_conduction_band_bottom_percent": {"Ge 4p": 52, "F 2p": 8, "Mn 3d": 4, "the rest": 35}, "shares_of_the_highest_filled_state_percent": {"F 2p": 38, "Ge 4s": 36, "Ge 4p": 15, "Mn 3d": 10, "the rest": 1}, "shares_of_the_lowest_empty_state_percent": {"Ge 4p": 52, "F 2p": 9, "Mn 3d": 2, "the rest": 37}}, "ground_state": {"method": "r²SCAN+U", "program": "our DFT code", "energy_above_hull_meV_per_atom": 107, "magnetic_order": "antiferromagnetic"}, "notes_on_the_results": {"notes": ["The remaining notes are on the crystal's structure and ground state.", "The crystal's relaxation moved far from the starting structure."]}, "run_times": {"this_property": ["Our DFT code, r²SCAN+U single point with density of states (24 atoms, 4×4×4 k-mesh, 9×9×9 k-mesh for the density of states, spin-polarised): 3.1 min on 16 vCPUs (AMD EPYC)."]}}